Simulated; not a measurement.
{"formula": "Ca3PdAl3Si2", "space_group": "P-62m", "property": "optical response and colour of a metal", "method": {"name": "r²SCAN", "program": "dft", "known_error": "In our tests on 21 metals, its reflectance near 633 nm missed the measured one by 4 percentage points in the median, but by 19 to 28 in copper, TiN and AuAl₂, and in an earlier test by 38 in VN."}, "notes": ["The spectrum is that of independent particles, without local fields or spin–orbit coupling. The free electrons' damping isn't calculated, but taken as 0.1 eV. The transitions between bands are smeared by 0.1 eV, and their lifetimes, which would smooth peaks and dips, are left out.", "A reflectance is a flat surface's at normal incidence, and the colour is that of its mirror reflection in daylight. They and ε are means over polarisations. The film is free-standing and has that mean ε, and the sunlight is AM1.5G. The sphere is far smaller than the wavelength, and a value for a range is a mean over photon energy. The dip is the lowest clear local minimum from 390 to 750 nm, and its place is only rough.", "The lowest plasmon is taken as the first energy at which ε₁ rises through zero with an ε₂ under 2, or under 5 if that zero is sharp. The strongest peak of energy loss can lie far higher. Over 8 eV ε₁ often grazes zero, so the plasmon can be many eV wide, and another zero could have counted. Its energy hasn't been tested against measurement."], "structure": {"cell": {"a": 6.881, "c": 4.4}, "sites": [["Ca", "3f", 0.4248, 0, 0], ["Pd", "1a", 0, 0, 0], ["Al", "3g", 0.7645, 0, 0.5], ["Si", "2d", "1/3", "2/3", 0.5]], "relaxed_in": "r²SCAN", "starting_structure": "a calculated one from the Open Quantum Materials Database"}, "values": {"unscreened_plasma_energy_of_free_electrons_eV": 3.36, "least_unscreened_plasma_energy_over_polarisations_eV": 2.83, "polarisation_of_plasmon_and_onset": "across c", "lowest_plasmon_eV": 13.85, "interband_onset_eV": null, "reflectance_percent": {"450 nm": 51, "550 nm": 56, "633 nm": 50, "650 nm": 48}, "permittivity_at_633_nm": {"ε1": 9.8, "ε2": 22}, "dip_in_reflectance": {"wavelength_nm": 690, "reflectance_percent": 45}, "interband_ε2": {"0.5 eV": 8.0, "0.75 eV": 7.0, "1 eV": 19, "1.25 eV": 32, "1.5 eV": 25, "2 eV": 23, "3 eV": 15, "5 eV": 7.1}, "colour_CIELAB": {"L*": 78, "a*": -3, "b*": 4, "C*": 5}, "sunlight_absorbed_by_an_opaque_piece_percent": 48, "daylight_through_a_10_nm_film_percent": 21, "width_of_hyperbolic_range_eV": 0.0, "absorption_of_a_small_sphere_in_water_um2_per_um3": {"400 to 700 nm": 15, "700 to 1350 nm": 4.7}, "mean_interband_ε2_from_800_to_2500_nm": 19}, "ground_state": {"method": "r²SCAN", "program": "dft", "energy_above_hull_meV_per_atom": 12, "magnetic_order": "none"}, "notes_on_the_results": {"notes": ["The free electrons' plasma energy is 3.36 eV (3.6 across c and 2.8 along c). The plasmon is given for light polarised across c, where the crystal conducts best. That polarisation's ε₁ first rises through zero at 0.66 eV, but with an ε₂ of 11 that is too damped to count as a plasmon. The lowest zero that is sharp, or has little loss, is the plasmon at 13.85 eV.", "Up to 8 eV, the mean ε₂ of the transitions between bands has local peaks of 33 at 1.3 eV, 23 at 2.1 eV and 11 at 4.3 eV. For light polarised across c, the ε₂ of the transitions between bands is already over 1 at 0.3 eV, the lowest energy that is looked at, so no onset is given. A clear window, in which it stays under 1 just above the plasmon, is looked for only where the plasmon lies under 5 eV.", "Between 0.5 and 5 eV, a small sphere of it in water absorbs with its most prominent peak at 1.73 eV, where its cross-section for each volume is 9.1 μm² per μm³ and ε is 4.5 + 16i for the polarisation that absorbs most. By 5 eV that cross-section has risen further, to 82. The sphere's plasmon needs ε₁ near −3.5 and a small ε₂.", "From 2.98 eV to 4.52 eV, ε₁ is negative for one polarisation and positive for another, and that is the widest of several such stretches. But to count as hyperbolic it has to be larger in size than ε₂ in both, and no such range is 0.05 eV wide. Within that stretch it comes nearest at 3.63 eV, where ε is −5.4 + 10i across c and 3.2 + 5.9i along c."]}, "run_times": {"this_property": ["r²SCAN single point with independent-particle optics (9 atoms, 490 k-points, 106 bands, k·p interpolation between the k-points): 72 s on 4 vCPUs (AMD EPYC)."]}}